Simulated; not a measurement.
{"formula": "CaBi2O4", "space_group": "C2/m", "property": "point defect", "of": {"defect": "Sn on Bi's site"}, "method": {"name": "DD-RSH-CAM supercell at one k-point, with the atoms held where r²SCAN left them after a search in PBEsol, and corrected for its size", "program": "VASP 6.6.1, with our DFT code for the band gap and the permittivities, and pydefect 0.10.1 for the correction", "known_error": "Seventeen donors' levels were 0.19 eV from measured ones on average, but the six deeper than 0.1 eV were 0.4 off and the worst 1.7."}, "notes": ["Charges from +1 to −1 were calculated, in a supercell of 56 atoms whose images lie 9.7 Å apart. There, at one mean-value k-point, away from Γ, VASP relaxed eight defect structures with PBEsol, and then, with r²SCAN, the best at each charge that the defect held. A relaxation stops, often at its first step in the second functional, once it is predicted to gain under 4 meV more in the first or 8 meV in the second, and that gain is counted. One that runs out of steps may have up to 50 meV left. The size correction (after Kumagai and Oba) uses a static permittivity of 7 to 43 by axis.", "VASP then ran DD-RSH-CAM on four of the defect's structures and on the perfect cell, with the atoms held. Those are the states that were stable in r²SCAN or might become so, and the hybrid hasn't tested any other charge. The valence-band top is the perfect cell's highest level, moved by r²SCAN's step from its k-point to the true top, and the gap of 3.8 eV is DD-RSH-CAM's by our DFT code. These values leave out spin–orbit coupling, which narrows the ground state's gap by 0.07 eV. DD-RSH-CAM's share of exact exchange falls from 100% at short range to 22% at long range, which is the inverse of the crystal's electronic permittivity, and is half way between at 0.4 Å.", "Only the nearest neighbours are listed, so longer bonds may be left out.", "In our tests on nine oxides of Zn, Cd or main-group metals, DD-RSH-CAM's gap was always wider than the measured one, by 0.7 eV on average. So this gap may be too wide, and levels may lie nearer one edge or both than is given."], "caution": "Some of these results are doubtful; see the notes after them.", "values": {"host_band_gap_eV": 3.8, "stable_charges": [1, -1], "transition_levels": [{"charges": "+1/-1", "above_valence_band_eV": 2.7, "below_conduction_band_eV": 1.09}]}, "structure": {"cell": {"a": 11.241, "b": 3.519, "c": 6.653, "beta": 112.82}, "sites": [["Ca", "2a", 0, 0, 0], ["Bi", "4i", 0.2131, 0, 0.7294], ["O", "4i", 0.1831, 0, 0.3236], ["O", "4i", 0.368, 0, 0.0434]], "relaxed_in": "r²SCAN", "starting_structure": "a calculated one from the Alexandria database"}, "ground_state": {"method": "r²SCAN", "program": "our DFT code", "energy_above_hull_meV_per_atom": 27, "magnetic_order": "none"}, "notes_on_the_results": {"notes": ["As the Fermi level rises through the gap, the defect's charge goes from +1 to −1. (+1/−1) lies 2.70 eV above the valence-band top and 1.09 eV below the conduction-band bottom. It takes more than one electron at once (negative U), and there the charge 0 lies 0.21 eV higher.", "Counting from the valence-band top, the study from r²SCAN's energies, in HSE06's gap of 2.9 eV, has (+1/0) at 1.87 eV; (0/−1) unsettled at 2.11 eV. That puts (+1/0) 1.04 eV below HSE06's conduction-band bottom. That study's energy at a charge of 0 isn't plain r²SCAN's, whose self-interaction tends to spread a carrier. The trapped electron's energy is taken from its orbital, as calculated in the same structure without that carrier. Not all of that study's levels are settled.", "At a charge of −1, it has 4 O at 2.18 to 2.52 Å, where Bi had 4 O at 2.14 to 2.59 Å. At a charge of +1, it has 5 O at 1.99 to 2.15 Å, where Bi had 4 O at 2.14 to 2.59 Å (of which 1 O is now 3.17 Å away), and lies 0.6 Å off the site.", "At a charge of 0, DD-RSH-CAM leaves a force of 1.0 eV/Å, net of any in the perfect cell, on an atom of a localised state that misses being stable by 0.21 eV, so that state might gain up to some tenths of an eV by relaxing. With self-interaction taken out, the study in r²SCAN traps an electron 1.04 eV from the conduction-band bottom, at a charge of 0. Methods can differ by half an eV or more on such a carrier, even on one structure.", "The remaining notes are on the crystal's structure and ground state.", "The crystal lies 27 meV per atom above another structure of this formula, one from the Materials Project in space group C2/c.", "Without spin–orbit coupling, a wide gap in r²SCAN of an oxide of Bi is typically within about 10% of the measured edge of absorption."]}, "run_times": {"this_property": ["Our DFT code, r²SCAN DFPT permittivity and Born charges with their ground state (7 atoms, 120 k-points, further k-points of its own for the field's response): 14 s on 16 vCPUs (AMD EPYC).", "Our DFT code, RPA@r²SCAN dielectric matrix at one q-point with its ground state (7 atoms, 6 k-points, 1,089 empty bands, 150 eV screening cutoff): 12 s on 16 vCPUs (AMD EPYC).", "Our DFT code, DD-RSH-CAM single point (7 atoms, 80 k-points): 31 s on 16 vCPUs (AMD EPYC).", "Our DFT code, DD-RSH-CAM's screened stand-in single point with band energies (7 atoms, 80 k-points, bands at 2 k-points): 39 s on 16 vCPUs (AMD EPYC).", "Our DFT code, r²SCAN single point (7 atoms, 80 k-points): 6 s on 4 vCPUs (AMD EPYC).", "Our DFT code, HSE06 single point with band energies (7 atoms, 80 k-points, bands at 2 k-points): 36 s on 16 vCPUs (AMD EPYC).", "Our DFT code, r²SCAN single point with band energies (7 atoms, 225 k-points, bands at 4 k-points): 9 s on 4 vCPUs (AMD EPYC).", "Our DFT code, r²SCAN DFPT Γ-point phonons, permittivity and Born charges with their ground state (7 atoms, 120 k-points, further k-points of its own for the field's response): 20 s on 16 vCPUs (AMD EPYC).", "pydefect, finite-size charge corrections, 16 runs: 2 to 3 s each on 4 vCPUs, summing to 39 s.", "Its runs, timed or not, include those on the perfect crystal, and the semilocal search for the defect's structures."]}}